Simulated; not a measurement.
{"formula": "Y4Ga3Al", "space_group": "Pmm2", "property": "plasma frequency and Fermi velocity", "method": {"name": "r²SCAN", "program": "The DFT code and BoltzTraP2 26.3.1", "known_error": "In our tests on 28 metals, its plasma frequencies missed the measured ones by 13% in the median and were mostly too high, most of all in the magnets Fe and FeSn, at 1.7 and 2.6 times the measured."}, "notes": ["BoltzTraP2 interpolated the bands from 1248 irreducible k-points. The sums over the Fermi surface are at 300 K, without spin–orbit coupling. The plasma frequency is Drude's, unscreened. All electrons are taken to have one mean free path λ, which isn't calculated. Correlations that make electrons heavier are left out.", "These are the figures of the magnetic order that is given, and can change much with that order."], "caution": "The crystal's structure or ground state is in some doubt; see the notes after the results.", "values": {"plasma_frequency_eV": 2.83, "rms_fermi_velocity_1e5_m_per_s": 3.65, "resistivity_times_mean_free_path_1e-16_ohm_m2": 24.1, "lowest_plasma_frequency_eV": 2.18, "highest_plasma_frequency_eV": 3.3, "resistivity_times_mean_free_path_along_best_axis_1e-16_ohm_m2": 17.7, "resistivity_times_mean_free_path_along_worst_axis_1e-16_ohm_m2": 38.1, "spin_polarisation_of_current_percent": 28}, "structure": {"cell": {"a": 4.088, "b": 4.341, "c": 10.945}, "sites": [["Y", "1a", 0, 0, 0], ["Y", "1b", 0, 0.5, 0.4965], ["Y", "1c", 0.5, 0, 0.7164], ["Y", "1d", 0.5, 0.5, 0.2207], ["Ga", "1a", 0, 0, 0.286], ["Ga", "1b", 0, 0.5, 0.7817], ["Ga", "1c", 0.5, 0, 0.4327], ["Al", "1d", 0.5, 0.5, 0.9271]], "relaxed_in": "r²SCAN", "starting_structure": "a calculated one from the Alexandria database"}, "ground_state": {"method": "r²SCAN", "program": "dft", "energy_above_hull_meV_per_atom": 2, "magnetic_order": "ferromagnetic"}, "notes_on_the_results": {"notes": ["The plasma frequency is 3.30 eV along a, 2.89 along b and 2.18 along c, with a root mean square of 2.83.", "The resistivity times λ is 17.7 × 10⁻¹⁶ Ω m² along a, 23.9 along b and 38.1 along c, with a harmonic mean of 24.1.", "The mean plasma frequency is 2.27 eV for the majority spin and 1.69 eV for the minority spin, which add in squares. In these sums the two spins have 0.38 and 0.18 states per eV and atom, with root-mean-square velocities of 3.53 and 3.90 × 10⁵ m/s. With one relaxation time, the current's spin polarisation is 28%, in favour of the majority spin.", "The remaining notes are on the crystal's structure and ground state.", "DFT often gives a metal weak moments that the real one lacks, so this one's may not be real."]}, "run_times": {"this_property": ["r²SCAN single point with band energies, 7 runs (8 atoms, 432 k-points, spin-polarised): from 27 s (bands at 82 k-points) to 53 s (bands at 1,248 k-points) on 16 vCPUs (AMD EPYC), summing to 4.5 min.", "BoltzTraP2, band interpolation and Boltzmann transport, 4 runs (8 atoms, 15 bands): from 5 s (82 irreducible k-points) to 15 s (1,248 irreducible k-points) on 4 vCPUs (AMD EPYC), summing to 33 s.", "Together these used 73 vCPU-minutes."]}}